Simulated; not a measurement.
{"formula": "FeCo3Ga2", "space_group": "P4/mmm", "property": "magnetic moments under pressure", "method": {"name": "r²SCAN, from cells of slightly less and more volume with the shape and atoms relaxed, at 0 K", "program": "dft", "known_error": "In our tests of r²SCAN on three strongly magnetic metals, the net moment's fall with pressure was within 12% of the measured one in two of them, but three times too small in YFe₂, and in 29 crystals whose d ln m/d ln V was 1 or more, another meta-GGA found no magnetic order in half, and typically differed by a factor of two in the rest."}, "notes": ["The remaining notes are on the crystal's structure and ground state.", "r²SCAN puts the magnetic metals Cr, Fe and Co too low in energy beside many of their compounds, so one that has been made can seem unstable, most of all where that element is among its competing phases.", "r²SCAN can give a metal moments that are too large, or that the real one lacks, and can choose the wrong order."], "caution": "Some of these results are doubtful; see the notes after them.", "structure": {"cell": {"a": 2.873, "c": 8.456}, "sites": [["Fe", "1a", 0, 0, 0], ["Co", "1d", 0.5, 0.5, 0.5], ["Co", "2h", 0.5, 0.5, 0.1613], ["Ga", "2g", 0, 0, 0.3319]], "relaxed_in": "r²SCAN", "starting_structure": "a calculated one from the Alexandria database"}, "values": {"log_moment_slope_with_log_volume": null, "hydrostatic_bulk_modulus_GPa": null}, "ground_state": {"method": "r²SCAN", "program": "dft", "energy_above_hull_meV_per_atom": 25, "magnetic_order": "ferrimagnetic"}, "notes_on_the_results": {"notes": ["Under pressure the cell's shape doesn't follow smoothly, so the numbers that follow may be far off, and don't count as results. With 2% less and more volume (steps of 0.02 in ln V), and the shape and atoms relaxed, in the same magnetic order, the pressure changes by +4.28 and −3.90 GPa, which is a bulk modulus of 205 GPa. Each 1% of volume changes a by 0.10% and c by 0.80%. The integral of the spin density's size, which is 1.23 μB per atom, changes by −0.33% when squeezed and by +0.34% when stretched, so d ln m/d ln V is 0.17. The net moment changes by −0.157 and +0.139 μB per formula unit.", "The remaining notes are on the crystal's structure and ground state.", "Another structure of this formula, one built by analogy with a form of TiCo₃Ga₂, in space group P-3m1, lies 18 meV per atom below the crystal."]}, "run_times": {"this_property": ["r²SCAN relaxation in a fixed cell, 7 runs (6 atoms, 1,152 k-points, spin-polarised): from 10 s (2 steps) to 15 s (4 steps) on 16 vCPUs (AMD EPYC), summing to 86 s."]}}